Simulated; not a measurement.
{"formula": "V6FeAl", "space_group": "Amm2", "property": "magnetic ground state among collinear orders", "method": {"name": "r²SCAN", "program": "dft", "known_error": "On metals of V to Ni other than oxides and halides in our tests, it told rightly whether a magnet has a net moment or is an antiferromagnet in 82 of 96, made strong magnets' net moments 14% too large on average, and gave moments to 13 of 22 that have no magnetic order. Its competing phases and elements may have used any of our builds. Put on one zero, their energies agreed within 0.13 meV per atom in nine of ten, but about one magnetic run in fifty ended in another state."}, "notes": ["The moments are spins alone, and a site's is that within a sphere whose radius is about 0.4 of its atom's shortest bond.", "A label such as V1 counts that element's sites, in the structure's order.", "The polarisation is averaged over about 0.1 eV.", "Moments that are too large can reverse the polarisation's sign, as they do in iron.", "r²SCAN puts the magnetic metals Cr, Fe and Co too low in energy beside many of their compounds, so one that has been made can seem unstable, most of all where that element is among its competing phases.", "In our tests r²SCAN made most magnetic metals' net moments too large, a few by over half. A weak moment can be several times too large, and even a large one may not be real."], "caution": "Some of these results are doubtful; see the notes after them.", "values": {"magnetic_order": "ferrimagnetic", "kind_of_order_is_decided_in_this_method": false, "net_moment_μB_per_formula_unit": 0.24, "magnetisation_T": 0.026, "site_moments_μB": {"V1": 0.53, "V2": 0.4, "V3": -0.53, "V4": -0.59, "Fe": 1.94}, "spin_polarisation_at_fermi_level_percent": 7, "list_of_orders": [{"order": "parallel spins on Fe with V3 and V4 opposed", "energy_meV_per_magnetic_atom": 0}, {"order": "spins opposed in all of the Fe–V3 pairs at 2.56 Å, all of the V3–V3 pairs at 4.19 Å, all of the Fe–Fe pairs at 4.19 Å and none at 5.17 Å (0.7 μB on V)", "energy_meV_per_magnetic_atom": 3.7}, {"order": "spins opposed in none of the Fe–Fe pairs at 4.19 Å and all at 5.17 Å (no moment on V)", "energy_meV_per_magnetic_atom": 4.4}]}, "structure": {"cell": {"a": 4.189, "b": 5.926, "c": 8.476}, "sites": [["V", "2a", 0, 0, 0], ["V", "2b", 0.5, 0, 0.2589], ["V", "4d", 0, 0.2357, 0.2565], ["V", "4e", 0.5, 0.2483, 0.5099], ["Fe", "2a", 0, 0, 0.5171], ["Al", "2b", 0.5, 0, 0.7633]], "relaxed_in": "r²SCAN", "starting_structure": "a calculated one from the Alexandria database"}, "ground_state": {"method": "r²SCAN", "program": "dft", "energy_above_hull_meV_per_atom": 86}, "notes_on_the_results": {"notes": ["By their coarse meshes of k-points, the list's energies can be several meV off.", "Another structure of this formula, one from OQMD in space group Pm-3, lies 37 meV per atom below the crystal.", "The magnetic order is undecided, since the lowest states are too close to rank with confidence. The values are for one of them. Spins are opposed in all of the Fe–V4 pairs at 2.56 Å and in all of the Fe–V3 pairs at 2.56 Å.", "This is the lowest state found from 60 collinear starts. The list's distances and energies, per magnetic atom, are from rougher runs with fewer k-points, on the structure relaxed from parallel spins. With the two compared states relaxed and with the full k-points, the best other state whose large spins aren't parallel lies 3.0 meV per magnetic atom higher. The list leaves out further states, from +9.7 up. The atoms that count as magnetic here are 5/6 of the V and all of the Fe."]}}